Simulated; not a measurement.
{"formula": "SrTaO2N", "space_group": "Ama2", "property": "relaxed structure and formation energy", "method": {"name": "r²SCAN", "program": "dft", "known_error": "On oxides and halides in our tests, it missed measured formation enthalpies by 0.07 eV per atom and volumes by 1% on average. Its competing phases and elements may have used any of our builds. Put on one zero, their energies agreed within 0.13 meV per atom in nine of ten, but about one magnetic run in fifty ended in another state."}, "notes": ["The values with spin–orbit coupling rest on a further run, with no atom moved. All the others leave it out.", "The hull is built from a list of measured and predicted phases of these elements, in the same method. Most of those were relaxed by a learned potential and then loosely by DFT, which in a few left the potential's cell as it was.", "In our tests the cohesive energies of 22 transition metals missed by 0.4 eV per atom on average, and a compound carries its elements' errors in proportion.", "A label such as Sr1 counts that element's sites, in the structure's order.", "The formation energy is relative to fcc Sr (ferromagnetic in r²SCAN, unlike the real metal; the moments lower that metal by about 8 meV per Sr atom), bcc Ta, O₂ molecules and N₂ molecules.", "The relaxed crystal is itself among the listed phases, one from the Materials Project.", "The gap in r²SCAN is typically 20 to 30% too narrow, by our tests.", "With spin–orbit coupling a gap in r²SCAN is usually too narrow, so it needn't be nearer the real one than the gap without."], "structure": {"cell": {"a": 8.034, "b": 8.161, "c": 7.97}, "sites": [["Sr", "4b", 0.25, 0.0016, 0], ["Sr", "4b", 0.25, 0.0029, 0.4896], ["Ta", "8c", 0.008, 0.2586, 0.247], ["O", "4a", 0, 0, 0.2614], ["O", "4b", 0.25, 0.2583, 0.7912], ["O", "8c", 0.0375, 0.2571, 0.5025], ["N", "4a", 0, 0, 0.747], ["N", "4b", 0.25, 0.2445, 0.2176]], "relaxed_in": "r²SCAN", "before_relaxation": {"source": "a calculated one from the Materials Project", "space_group": "Pm", "cell": {"a": 5.73, "b": 8.179, "c": 5.741, "beta": 90.83}, "sites": [["Sr", "1a", 0, 0, 0], ["Sr", "1a", 0.4968, 0, 0.5042], ["Sr", "1b", 0.0195, 0.5, 0.9978], ["Sr", "1b", 0.5194, 0.5, 0.5031], ["Ta", "2c", 0.0181, 0.2579, 0.4956], ["Ta", "2c", 0.5048, 0.2411, 0.0111], ["O", "1a", 0.0207, 0, 0.5591], ["O", "1b", 0.5258, 0.5, 0.0442], ["O", "2c", 0.2881, 0.2741, 0.7366], ["O", "2c", 0.737, 0.2252, 0.2878], ["O", "2c", 0.7902, 0.2654, 0.7905], ["N", "1a", 0.5104, 0, 0.9699], ["N", "1b", 0.9952, 0.5, 0.4783], ["N", "2c", 0.2417, 0.2364, 0.2392]]}}, "values": {"formation_energy_eV_per_atom": -2.676, "energy_above_hull_meV_per_atom": 0, "cohesive_energy_eV_per_atom": 6.72, "band_gap_eV": 1.47, "gap_is_direct": false, "least_direct_gap_eV": 1.55, "density_g_per_cm3": 8.0, "volume_Å3_per_atom": 13.06, "magnetic_order": "none", "formation_energy_with_spin_orbit_eV_per_atom": -2.673, "band_gap_with_spin_orbit_eV": 1.37, "least_direct_gap_with_spin_orbit_eV": 1.44, "dimensions_of_bonding": 3, "is_polar": true, "nearest_neighbours_Å": {"Ta–N": 1.96, "Ta–O": 1.99, "Sr–O": 2.55}, "neighbours": {"Sr1": "8 O at 2.63 to 3.05 Å and 4 N (1 at 2.63, 2 at 2.85 and 1 at 3.08 Å) [SrO₈N₄ cuboctahedron]", "Sr2": "8 O (5 at 2.55 to 2.71 and 3 at 3.14 to 3.18 Å) and 4 N (1 at 2.78, 2 at 2.87 and 1 at 2.93 Å) [SrO₈N₄ cuboctahedron]", "Ta": "2 N at 1.96 and 1.97 Å and 4 O at 1.99 to 2.12 Å [TaN₂O₄ octahedron, angles 84 to 95°]", "O1": "2 Ta at 2.12 Å (174° apart) and 4 Sr (2 at 2.71 and 2 at 2.89 Å)", "O2 and O3": "2 Ta at 1.99 to 2.11 Å (159 to 162° apart) and 4 Sr (2 at 2.55 to 2.69 and 2 at 3.04 to 3.18 Å)", "N1 and N2": "2 Ta at 1.96 to 1.97 Å (165 to 180° apart) and 4 Sr at 2.63 to 3.08 Å"}, "shortest_distances_of_other_pairs_Å": {"Sr–Ta": 3.43, "Ta–Ta": 3.89, "Sr–Sr": 3.9}, "lowest_mixture_of_other_formulas": [{"formula": "Sr2TaO3N", "space_group": "Cmcm", "share_of_atoms": 0.467, "formation_energy_eV_per_atom": -2.794, "structure_is_from": "OQMD"}, {"formula": "Sr5Ta4O15", "space_group": "P-3c1", "share_of_atoms": 0.32, "formation_energy_eV_per_atom": -3.329, "structure_is_from": "the Materials Project"}, {"formula": "Ta3N5", "space_group": "Cmcm", "share_of_atoms": 0.213, "formation_energy_eV_per_atom": -1.274, "structure_is_from": "the Materials Project"}], "energy_above_that_mixture_meV_per_atom": -35}, "measured": ["Measured on SrTaO2N (I4/mcm): band gap 2.1 eV.", "Measured on SrTaO2N (tetragonal perovskite, I4/mcm): band gap 2.1 eV (powder, diffuse reflectance).", "Measured on SrTaO2N (perovskite, I4/mcm): optical gap 2.1 eV (powder, from absorption onset wavelength, diffuse reflectance)."], "notes_on_the_results": {"notes": ["DFT reaches this structure both by itself and after a learned potential has taken the relaxation's first steps. No distortion of lower symmetry was looked for, except any that an order of spins or orbitals brings, so the crystal may be unstable against one.", "The crystal's relaxation began in space group Pm with 20 atoms in the primitive cell, and ended within 0.03 Å of the higher symmetry of space group Ama2.", "Through its 8 O and 4 N, each Sr shares faces with 6 Sr and 8 Ta, and corners with 12 Sr. Through its 4 O and 2 N, Ta shares faces with 8 Sr, and corners with 6 Ta (Ta–N/O–Ta 159 to 180°).", "Another structure of this formula, one from the Materials Project in space group Pmc2_1, lies 1 meV per atom below the crystal, which counts as a tie, and has nearly the same volume.", "No moments survive from a start with parallel spins.", "The band gap is indirect, from the zone-boundary point k = (0, 1, 0) to a point near k = (0.17, 0, 0). The least direct gap lies at Γ. Here k is in the reciprocal axes of the conventional cell."]}, "run_times": {"relaxation_and_ground_state": ["The learned potential PET-MAD, first guess at the structure, which DFT may not use (20 atoms): 29 s on 4 vCPUs (Intel Xeon).", "r²SCAN single point, 3 runs (20 atoms): from 17 s (24 k-points) to 58 s (36 k-points, spin-polarised) on 4 vCPUs (Intel Xeon), summing to 2.2 min.", "r²SCAN relaxation, 4 runs (20 atoms): from 7 s (24 k-points, 6 steps) to 15 s (150 k-points, 2 steps) on 16 vCPUs (AMD EPYC), summing to 44 s.", "r²SCAN single point with band energies (20 atoms, 36 k-points, bands at 87 k-points): 13 s on 16 vCPUs (AMD EPYC).", "r²SCAN single point with band energies (20 atoms, 36 k-points, bands at 19 k-points): 41 s on 4 vCPUs (Intel Xeon).", "r²SCAN+SOC single point with band energies, 2 runs (20 atoms, 24 k-points): 13 s (bands at 12 k-points) and 21 s (with a search for the band edges over many further k-points) on 16 vCPUs (AMD EPYC).", "Together these used 38 vCPU-minutes."]}}